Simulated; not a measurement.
{"formula": "SrVF6", "space_group": "P-1", "property": "Bader charges", "method": {"name": "r²SCAN+U (U = 1 eV on V), with Bader's analysis of the density", "program": "our DFT code", "known_error": "In our tests on over 100 crystals, our DFT code's and VASP's mean charges of an element differed by 0.01 e in the median, and by about 0.3 e at most, in perchlorates, where our DFT code's match a calculation with all the electrons."}, "notes": ["A Bader charge is not an oxidation state: in a salt it's usually smaller, and in an alloy it also counts how the atoms share the space.", "Our own script averages the atoms' charges, and gives any maximum of the density on a bond between two like atoms of a non-metal or metalloid to those atoms.", "The remaining notes are on the crystal's structure and ground state.", "In our tests on five chlorides and bromides, the gap in r²SCAN with a U was up to 1.5 eV too narrow. We have tested no fluoride, whose gap may be several eV too narrow.", "r²SCAN+U can choose the wrong magnetic order, or give one to a crystal that really has none.", "A U can give moments to a compound with one d electron that really has none, as it does the metal SrVO₃, and VO₂, whose ions really pair.", "With a U, an order of the d orbitals can distort a crystal far more than it really does."], "caution": "The crystal's structure or ground state is in some doubt; see the notes after the results.", "values": {"mean_charges_e": {"Sr": 1.79, "V": 2.44, "F": -0.7}, "mean_basin_volumes_Å3": {"Sr": 16.5, "V": 6.4, "F": 12.9}}, "structure": {"cell": {"a": 4.626, "b": 4.646, "c": 4.819, "alpha": 98.12, "beta": 98.09, "gamma": 98.47}, "sites": [["Sr", "1a", 0, 0, 0], ["V", "1h", 0.5, 0.5, 0.5], ["F", "2i", 0.1886, 0.2582, 0.5767], ["F", "2i", 0.2504, 0.5716, 0.1878], ["F", "2i", 0.4251, 0.8165, 0.747]], "relaxed_in": "r²SCAN+U (U = 1 eV on V)", "starting_structure": "a calculated one from the Open Quantum Materials Database"}, "ground_state": {"method": "r²SCAN+U", "program": "our DFT code", "energy_above_hull_meV_per_atom": 0, "magnetic_order": "ferromagnetic", "kind_of_order_is_decided_in_this_method": false}, "notes_on_the_results": {"notes": ["The remaining notes are on the crystal's structure and ground state.", "The crystal's relaxation moved far from the starting structure.", "The crystal's relaxation began in space group Fm-3m with 8 atoms in the primitive cell, and didn't keep that symmetry.", "The magnetic order is undecided, since the lowest states are too close to rank with confidence.", "The gap depends on the order: in r²SCAN+U and on the same k-points, another state, with opposed spins and no net moment, has a gap that is 0.11 eV wider."]}, "run_times": {"this_property": ["Our DFT code, r²SCAN+U single point with Bader charges (8 atoms, 420 k-points, spin-polarised): 27 s on 16 vCPUs (AMD EPYC)."]}}